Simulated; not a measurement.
{"formula": "CaGe2O5", "space_group": "P-1", "property": "point defect", "of": {"defect": "interstitial H"}, "method": {"name": "HSE06 supercell at one k-point, with the atoms held where r²SCAN left them after a search in PBEsol, and corrected for its size", "program": "VASP 6.6.1, with our DFT code for the band gap and the permittivities, and pydefect 0.10.1 for the correction", "known_error": "Hydrogen's levels were 0.09 eV from measured ones on average in eight semiconductors, though in wide gaps it came out deep where a shallow state is also seen."}, "notes": ["Charges from +1 to −1 were calculated, in a supercell of 80 atoms whose images lie 9.9 Å apart. There, at one mean-value k-point, away from Γ, VASP relaxed eleven defect structures with PBEsol, and then, with r²SCAN, the best at each charge that the defect held. A relaxation stops, often at its first step in the second functional, once it is predicted to gain under 4 meV more in the first or 8 meV in the second, and that gain is counted. One that runs out of steps may have up to 50 meV left. The size correction (after Kumagai and Oba) uses a static permittivity of 10.7 to 12.1 by axis.", "Only its likeliest places were calculated, so a lower one may have been missed. Only the nearest neighbours are listed, so longer bonds may be left out.", "The remaining notes are on the crystal's structure and ground state.", "The gap in r²SCAN is typically 20 to 30% too narrow, by our tests."], "caution": "Some of these results are doubtful; see the notes after them.", "values": {"host_band_gap_eV": 4.62, "stable_charges": [1, -1], "transition_levels": [{"charges": "+1/-1", "above_valence_band_eV": 4.23, "below_conduction_band_eV": 0.39}]}, "structure": {"cell": {"a": 5.424, "b": 5.536, "c": 6.882, "alpha": 105.19, "beta": 101.96, "gamma": 106.73}, "sites": [["Ca", "2i", 0.3387, 0.6807, 0.2308], ["Ge", "1a", 0, 0, 0], ["Ge", "1b", 0, 0, 0.5], ["Ge", "2i", 0.3113, 0.6807, 0.7421], ["O", "2i", 0.068, 0.9299, 0.2459], ["O", "2i", 0.0787, 0.6851, 0.8849], ["O", "2i", 0.2597, 0.3571, 0.5812], ["O", "2i", 0.3, 0.8867, 0.589], ["O", "2i", 0.3777, 0.2346, 0.0656]], "relaxed_in": "r²SCAN", "starting_structure": "a measured one from the Crystallography Open Database"}, "ground_state": {"method": "r²SCAN", "program": "our DFT code", "energy_above_hull_meV_per_atom": 0, "magnetic_order": "none"}, "notes_on_the_results": {"notes": ["VASP then ran HSE06 on three of the defect's structures and on the perfect cell, with the atoms held. Those are the states that were stable in r²SCAN or might become so, and the hybrid hasn't tested any other charge. The valence-band top is the perfect cell's highest level, moved by r²SCAN's step from its k-point to the true top, and the gap of 4.6 eV is HSE06's by our DFT code.", "As the Fermi level rises through the gap, the defect's charge goes from +1 to −1. (+1/−1) lies 4.23 eV above the valence-band top and 0.39 eV below the conduction-band bottom. It takes more than one electron at once (negative U), and there the charge 0 lies 0.36 eV higher by a hydrogen-like estimate.", "Counting from the valence-band top, the study from r²SCAN's energies, in the same gap, has (+1/−1) at 4.13 eV.", "At a charge of +1, it has 1 O at 0.98 Å. At a charge of −1, it has 2 Ge at 1.63 to 1.88 Å.", "HSE06 often makes so wide a gap too narrow, by a few tenths of an eV or, in the widest, by over 2 eV, so levels may lie further from one edge or both than is given, and one just inside the true gap may be missed.", "Another form of this crystal is 2 meV per atom lower, so this one may be unstable to a distortion that this supercell can't hold."]}, "run_times": {"this_property": ["Our DFT code, r²SCAN single point (16 atoms, 60 k-points): 7 s on 4 vCPUs (AMD EPYC).", "Our DFT code, HSE06 single point with band energies (16 atoms, 36 k-points, bands at 1 k-point): 27 s on 16 vCPUs (AMD EPYC).", "Our DFT code, r²SCAN single point with band energies (16 atoms, 120 k-points, bands at 4 k-points): 8 s on 16 vCPUs (AMD EPYC).", "Our DFT code, r²SCAN DFPT Γ-point phonons, permittivity and Born charges with their ground state (16 atoms, 60 k-points, 60-point k-mesh for the density and further k-points of its own for the field's response): 38 s on 16 vCPUs (AMD EPYC).", "pydefect, finite-size charge corrections, 17 runs: 2 to 4 s each on 4 vCPUs (AMD EPYC), summing to 46 s.", "Its runs, timed or not, include those on the perfect crystal, and the semilocal search for the defect's structures."]}}